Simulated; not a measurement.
{"formula": "AgCrSnCl6", "space_group": "P312", "property": "orbital make-up of the electronic states", "method": {"name": "r²SCAN+U+rVV10 (U = 1 eV on Cr), with Löwdin's projections of the states", "program": "our DFT code", "known_error": "In our tests on eleven compounds of Cr to Ni, VASP's U, which acts on other orbitals than our DFT code's, gave the d states 1 to 9 points more of the valence edge, in one made the lowest empty state another band's, and moved the d states' centre up by up to 0.4 eV and the anion's p down by up to 0.6 in the five where those were compared, while another choice of orbitals often changes a share by 10 to 60% of itself."}, "notes": ["Our DFT code projects the states on free atoms' orbitals, made orthogonal by Löwdin's method, and our own script averages over energy, so counts and shares are approximate.", "A shell's centre is the mean energy of the middle 80% of its filled states, over all its element's atoms, and its marks are the means around their 10% and 90% points. Its count includes its share of the bonds, so a formally empty shell has one too.", "Energies are from the valence-band top, and states are counted down to −12 eV, or −17 for Cr 3d, Sn 5s, Sn 5p and Cl 3p. A shell may have gaps between its marks, so its centre is a mean and needn't be a level. Weight in a distant band can pull a mark far out, and the centre too.", "The U lowers the filled states of the shell that it acts on and raises the empty ones, so these figures depend on its size.", "The shares of the highest filled and the lowest empty state are means over any states that are degenerate with them. Those within 0.3 eV can differ, since a flatter band nearby can outweigh that state.", "The rest of the states lies in shells that aren't named, such as most elements' outer s, or in no orbital, as between the atoms. Most metals' empty p shells aren't projected on, so their neighbours' counts and shares take in part of that weight.", "These states are calculated without spin–orbit coupling, which would split Sn 5p.", "The remaining notes are on the crystal's structure and ground state.", "In our tests on five chlorides and bromides, the gap in r²SCAN with a U was up to 1.5 eV too narrow.", "r²SCAN+U+rVV10 can choose the wrong magnetic order, or give one to a crystal that really has none."], "values": {"filled_shells": {"Ag 4d": {"electrons_per_atom": 9.9, "centre_eV": -1.82, "lower_mark_eV": -3.7, "upper_mark_eV": -0.4}, "Cr 3d": {"electrons_per_atom": 4.4, "centre_eV": -3.26, "lower_mark_eV": -5.8, "upper_mark_eV": -1.6}, "Sn 5s": {"electrons_per_atom": 1.9, "centre_eV": -5.1, "lower_mark_eV": -7.8, "upper_mark_eV": -0.7}, "Sn 5p": {"electrons_per_atom": 1.3, "centre_eV": null, "lower_mark_eV": null, "upper_mark_eV": -2.1}, "Cl 3p": {"electrons_per_atom": 5.5, "centre_eV": -3.15, "lower_mark_eV": -4.8, "upper_mark_eV": -1.2}}, "shares_within_0.3_eV_of_the_valence_band_top_percent": {"Cl 3p": 49, "Ag 4d": 42, "Sn 5s": 5, "Cr 3d": 2, "Sn 5p": 1, "the rest": 1}, "shares_within_0.3_eV_of_the_conduction_band_bottom_percent": {"Cr 3d": 58, "Cl 3p": 25, "Sn 5p": 8, "Sn 5s": 1, "the rest": 8}, "shares_of_the_highest_filled_state_percent": {"Cl 3p": 55, "Ag 4d": 33, "Sn 5s": 10, "Cr 3d": 1, "the rest": 1}, "shares_of_the_lowest_empty_state_percent": {"Cr 3d": 59, "Cl 3p": 21, "Sn 5p": 11, "the rest": 9}}, "structure": {"cell": {"a": 6.564, "c": 5.926}, "sites": [["Ag", "1a", 0, 0, 0], ["Cr", "1c", "1/3", "2/3", 0], ["Sn", "1f", "2/3", "1/3", 0.5], ["Cl", "6l", 0.0413, 0.3706, 0.2325]], "relaxed_in": "r²SCAN+U+rVV10 (U = 1 eV on Cr)", "starting_structure": "a calculated one from the Alexandria database"}, "ground_state": {"method": "r²SCAN+U+rVV10", "program": "our DFT code", "energy_above_hull_meV_per_atom": 65, "magnetic_order": "antiferromagnetic"}, "notes_on_the_results": {"notes": ["Part of Sn 5p lies far down, among the s bands, which pull its lower mark down to −15.4 eV, and can pull its centre too, which comes out at −5.72 eV, so neither is given as a value."]}, "run_times": {"this_property": ["Our DFT code, r²SCAN+U+rVV10 single point with density of states (18 atoms, 45 k-points, 490-point k-mesh for the density of states, spin-polarised): 6.6 min on 16 vCPUs (Intel Xeon)."]}}